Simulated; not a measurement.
{"material": "amorphous Si₆₅B₃₅ oxynitride with 65% N", "nominal_atomic_percent": {"B": 14.72, "N": 37.66, "O": 20.28, "Si": 27.34}, "how_its_cells_were_made": "The learned potential PET-MAD-S 1.6 cooled 6 melts of about 100 atoms (starting temperature 3900 to 4300 K) at 110 to 120 K/ps, with its pressure corrected to DFT's, to 45% of their starting temperature, and then to 300 K in a few ps. VASP, in r²SCAN+rVV10 without spin, then relaxed each glass's atoms and volume at 0 K. Springs kept the hot anions from pairing. So fast a quench leaves more disorder than a real glass has, and the composition may really crystallise or unmix.", "cell": "Number 4 of 6. One cell's values scatter about the glass's.", "atoms_in_the_cell": {"B": 14, "N": 38, "O": 20, "Si": 28}, "structure": {"method": "A learned potential's quench, last relaxed in r²SCAN+rVV10 by our DFT code.", "cubic_cell_side_angstrom": 10.41, "positions_angstrom": {"B": [[0.77, 1.78, 7.29], [3.67, 7.1, 3.66], [4.53, 5.85, 1.72], [3.84, 9.44, 10.12], [9.32, 10.25, 8.07], [5.79, 2.95, 0.27], [7.23, 7.25, 2.86], [5.54, 8.29, 4.21], [1.49, 6.32, 3.56], [7.94, 4.42, 1.14], [5.13, 2.43, 8.13], [8.89, 6.54, 1.4], [10.22, 1.15, 3.63], [3.08, 8.88, 8.13]], "N": [[1.93, 1.48, 6.45], [8.69, 6.16, 5.53], [1.79, 9.29, 5.38], [6.57, 7.3, 4.17], [7.97, 5.74, 0.52], [5.27, 1.87, 1.1], [3.58, 8.27, 9.36], [1.53, 3.9, 1.8], [9.34, 4.74, 7.76], [0.44, 2.41, 3.36], [3.09, 2.98, 4.18], [8.04, 0.99, 1.51], [6.68, 7.75, 1.59], [4.31, 7.13, 2.39], [4.48, 2.99, 6.9], [0.29, 5.51, 3.65], [0.22, 4.87, 9.84], [5.69, 9.49, 3.37], [5.08, 5.78, 0.36], [1.3, 9.11, 0.57], [2.75, 5.99, 3.98], [4.51, 5.73, 7.99], [8.5, 6.66, 2.78], [4.19, 8.02, 4.64], [0.42, 10.33, 3.06], [7.93, 9.88, 7.88], [2.58, 1.15, 1.85], [10.23, 0.63, 7.19], [6.59, 1.82, 3.83], [6.28, 7.66, 9.19], [4.05, 8.68, 7.13], [6.73, 5.05, 6.48], [4.48, 9.59, 0.96], [1.82, 9.49, 8.07], [5.31, 3.3, 9.32], [4.08, 0.52, 5.14], [1.4, 7.73, 3.01], [6.88, 3.48, 1.11]], "O": [[0.76, 2.78, 8.17], [4.36, 4.68, 2.44], [9.11, 1.03, 4.41], [4.66, 4.97, 5.16], [8.67, 3.56, 5.1], [9.99, 7.14, 0.92], [7.62, 1.87, 6.5], [6.45, 10.23, 5.71], [0.72, 7.26, 8.88], [0.24, 1.17, 0.58], [2.0, 6.37, 0.83], [9.08, 4.01, 1.91], [9.84, 9.64, 9.19], [5.72, 1.17, 8.09], [8.75, 7.21, 8.49], [3.45, 0.37, 9.79], [2.93, 4.35, 9.9], [8.98, 2.55, 9.61], [6.77, 7.78, 6.73], [9.89, 8.17, 4.62]], "Si": [[4.43, 4.82, 9.48], [3.54, 9.25, 5.56], [9.11, 1.56, 0.48], [7.06, 6.59, 5.66], [6.86, 0.56, 7.09], [5.66, 0.42, 4.4], [5.25, 8.58, 1.99], [0.84, 8.86, 9.3], [7.51, 8.18, 8.13], [1.67, 4.84, 0.37], [7.99, 2.08, 4.92], [2.09, 2.53, 2.77], [6.77, 1.96, 2.04], [5.08, 4.64, 6.68], [9.48, 6.64, 4.16], [0.77, 8.95, 4.02], [1.11, 7.6, 1.35], [8.41, 4.68, 6.3], [1.29, 10.28, 6.66], [1.16, 0.16, 1.51], [9.99, 3.62, 8.87], [3.4, 2.03, 5.71], [0.07, 4.02, 2.77], [6.54, 6.72, 0.22], [3.97, 0.82, 0.89], [4.75, 7.47, 8.31], [9.94, 6.12, 8.78], [3.68, 4.57, 3.95]]}}, "density": {"method": "The volume that VASP's r²SCAN+rVV10 gave after the learned potential's quench.", "known_error": "It was 4% from the measured density (root mean square) in 45 oxide glasses and dense films.", "g_per_cm3": 2.63}, "thermal_conductivity": {"method": "Calculated by the harmonic theory of Allen and Feldman, in r²SCAN+rVV10 without spin, by our plane-wave PAW DFT code. That relaxed the cell's atoms again at its volume, to 0.003 eV/Å, and found its force constants by perturbation theory, at 500 eV and Γ. They were interpolated to 4×4×4 wavevectors, with the long-ranged forces of the Born charges. A mode's diffusivity sums its couplings to the others by the heat flux, and we gave that sum's delta function a Gaussian's standard deviation of 2 meV, which is four spacings of the lower half of the modes. The modes have Bose–Einstein statistics, and the structure is frozen at every temperature. Anharmonicity, the long free paths of sound waves, any electrons' heat and a film's interfaces are left out.", "known_error": "It usually reads low, and it failed its check on films. For about 55 bulk oxide glasses at room temperature, it gave a median 0.8 of the measured value, and 0.65 to 1.1 for eight in ten. About a quarter of those were measured as diffusivities, which we multiplied by our own heat capacities. For 19 oxide and nitride films the median was 0.8 too, but that range was 0.5 to 1.6, and it predicted the changes between one laboratory's films no better than assuming none. In–Zn and In–Ga–Zn oxides read 0.45 to 0.75, and no oxide of Hf or Zr could be checked. Other temperatures are nearly unchecked, and the cold values can be much lower still, as Si₃N₄'s was at 100 K.", "cautions": ["Some of these results are doubtful; see the notes after them."], "at_300_k_w_per_m_k": 1.15, "along_x_y_and_z_at_300_k_w_per_m_k": [1.13, 1.18, 1.16], "by_temperature_w_per_m_k": {"100 K": 0.433, "150 K": 0.684, "200 K": 0.882, "250 K": 1.03, "300 K": 1.15, "400 K": 1.32, "500 K": 1.42, "600 K": 1.49}, "notes_on_the_results": {"cautions": ["In this cell, halving or doubling the Gaussian changes the value at 100 K by 12%."]}}, "dielectric_response": {"method": "Perturbation theory in r²SCAN+rVV10 by our DFT code, on a shifted 2×2×2 mesh, with the ions' part from the harmonic modes at Γ. One soft mode can dominate that part in a cell.", "known_error": "These weren't themselves checked against measurements. In 356 oxide cells both constants were a median 2% above those of a method in VASP, whose static constant erred by about 25% against measured oxides. That one was 1.6 to 1.8 times too high for five of nine films with much La or Zr, and only 0.4 to 0.6 of the four highest measured constants, those of Nb₂O₅, SrTa₂O₆, LaLuO₃ and a bismuth borate.", "electronic_dielectric_constant": 3.31, "static_dielectric_constant": 6.11, "mean_born_charges_e": {"B": 2.09, "N": -2.21, "O": -1.88, "Si": 3.29}}, "run_times": ["r²SCAN+rVV10 relaxation, perturbation theory with a field and Allen–Feldman sums in our DFT code (100 atoms): 331 s on 16 vCPUs (AMD EPYC)."]}